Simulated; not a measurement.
{"formula": "Ba2InSn", "space_group": "P2_1/m", "property": "Bader charges", "method": {"name": "r²SCAN, with Bader's analysis of the density", "program": "our DFT code", "known_error": "In our tests on over 100 crystals, our DFT code's and VASP's mean charges of an element differed by 0.01 e in the median, and by about 0.3 e at most, in perchlorates, where our DFT code's match a calculation with all the electrons."}, "notes": ["A Bader charge is not an oxidation state: in a salt it's usually smaller, and in an alloy it also counts how the atoms share the space.", "Our own script averages the atoms' charges, and gives any maximum of the density on a bond between two like atoms of a non-metal or metalloid to those atoms.", "The values leave out spin–orbit coupling.", "The remaining notes are on the crystal's structure and ground state.", "r²SCAN can choose the wrong magnetic order, or give one to a crystal that really has none."], "caution": "The crystal's structure or ground state is in some doubt; see the notes after the results.", "values": {"mean_charges_e": {"Ba": 1.19, "In": -0.94, "Sn": -1.45}, "mean_basin_volumes_Å3": {"Ba": 33.8, "In": 45.8, "Sn": 50.3}}, "structure": {"cell": {"a": 7.024, "b": 4.8, "c": 10.197, "beta": 107.7}, "sites": [["Ba", "2e", 0.2026, 0.25, 0.43], ["Ba", "2e", 0.7104, 0.25, 0.9314], ["In", "2e", 0.6434, 0.25, 0.2849], ["Sn", "2e", 0.1462, 0.25, 0.7853]], "relaxed_in": "r²SCAN", "starting_structure": "a calculated one from the Alexandria database"}, "ground_state": {"method": "r²SCAN", "program": "our DFT code", "energy_above_hull_meV_per_atom": 17, "magnetic_order": "antiferromagnetic"}, "notes_on_the_results": {"notes": ["The remaining notes are on the crystal's structure and ground state.", "In r²SCAN, a gap as narrow as this crystal's is often half the real one, or less."]}, "run_times": {"this_property": ["Our DFT code, r²SCAN single point with Bader charges (8 atoms, 120 k-points, spin-polarised): 49 s on 16 vCPUs (AMD EPYC)."]}}